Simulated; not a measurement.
{"material": "amorphous Al₈₃Hf₁₇ oxynitride with 43% N", "nominal_atomic_percent": {"Al": 36.02, "Hf": 7.38, "N": 24.34, "O": 32.27}, "how_its_cells_were_made": "The learned potential PET-MAD-S 1.6 cooled 6 melts of about 100 atoms (starting temperature 3500 to 4100 K) at 76 to 90 K/ps, with its pressure corrected to DFT's, to 45% of their starting temperature, and then to 300 K in a few ps. VASP, in r²SCAN+rVV10 without spin, then relaxed each glass's atoms and volume at 0 K. Springs kept the hot anions from pairing. So fast a quench leaves more disorder than a real glass has, and the composition may really crystallise or unmix.", "cell": "Number 3 of 6. One cell's values scatter about the glass's.", "atoms_in_the_cell": {"Al": 34, "Hf": 8, "N": 24, "O": 31}, "structure": {"method": "A learned potential's quench, last relaxed in r²SCAN+rVV10 by our DFT code.", "cubic_cell_side_angstrom": 10.46, "positions_angstrom": {"Al": [[3.81, 2.55, 3.15], [6.7, 4.9, 10.39], [7.82, 3.52, 5.8], [0.47, 3.4, 5.23], [6.32, 5.6, 7.21], [2.07, 1.37, 7.36], [2.92, 5.81, 3.37], [6.24, 2.14, 4.16], [0.4, 6.8, 2.14], [8.11, 2.15, 0.46], [7.77, 7.19, 1.88], [5.67, 1.8, 0.79], [8.42, 4.67, 1.84], [3.5, 6.15, 6.55], [4.5, 7.06, 9.27], [9.53, 7.69, 9.71], [1.44, 4.35, 7.36], [9.28, 2.04, 3.54], [4.21, 4.26, 8.8], [4.02, 8.66, 2.82], [2.5, 9.04, 7.57], [9.84, 3.69, 9.74], [4.05, 3.25, 6.08], [2.86, 2.16, 0.12], [1.9, 8.2, 4.72], [1.32, 3.63, 2.12], [1.97, 8.26, 0.12], [4.45, 9.75, 0.47], [7.19, 0.48, 6.4], [7.1, 8.06, 5.35], [7.0, 10.24, 2.45], [9.55, 5.52, 7.33], [4.23, 0.09, 5.27], [4.83, 1.12, 8.42]], "Hf": [[9.87, 9.07, 7.08], [1.63, 0.01, 2.47], [9.45, 9.26, 3.99], [0.17, 0.53, 9.47], [5.74, 5.37, 3.58], [5.38, 8.95, 7.44], [1.71, 5.37, 10.11], [7.32, 9.66, 9.78]], "N": [[3.6, 0.13, 7.18], [2.95, 9.18, 1.37], [6.74, 5.55, 1.72], [4.35, 1.05, 10.25], [9.24, 9.46, 9.04], [5.99, 9.67, 5.53], [3.78, 7.7, 7.52], [5.37, 8.69, 9.67], [9.29, 2.0, 9.61], [2.83, 5.21, 8.06], [2.45, 2.04, 2.01], [0.23, 4.77, 8.64], [0.49, 7.16, 0.28], [6.49, 0.24, 8.13], [5.59, 5.51, 9.04], [3.11, 9.54, 4.19], [1.66, 5.45, 2.16], [7.98, 8.77, 2.79], [2.01, 2.9, 6.28], [7.15, 0.61, 0.8], [7.92, 4.81, 7.0], [4.89, 5.0, 6.03], [0.67, 8.29, 3.32], [4.41, 1.9, 4.79]], "O": [[3.11, 6.89, 10.29], [1.28, 8.56, 6.33], [8.53, 4.68, 0.02], [9.28, 2.71, 5.24], [0.3, 4.96, 6.06], [3.85, 4.3, 3.47], [0.56, 10.43, 0.87], [2.56, 6.53, 5.0], [6.79, 2.1, 5.95], [8.68, 2.92, 2.03], [6.71, 6.82, 4.26], [10.33, 0.59, 3.5], [7.59, 1.05, 3.59], [6.59, 7.41, 6.98], [9.22, 6.13, 2.39], [7.99, 7.72, 0.16], [4.26, 6.91, 2.99], [0.63, 0.35, 7.39], [8.79, 10.37, 5.99], [0.69, 3.69, 0.5], [9.6, 7.16, 7.99], [3.38, 3.85, 10.33], [6.97, 3.82, 4.17], [1.75, 9.19, 9.12], [5.35, 9.65, 2.14], [0.38, 3.22, 3.5], [6.55, 3.1, 0.04], [8.9, 7.99, 5.5], [1.9, 1.76, 9.13], [4.49, 2.77, 7.83], [5.41, 2.26, 2.45]]}}, "density": {"method": "The volume that VASP's r²SCAN+rVV10 gave after the learned potential's quench.", "known_error": "It was 4% from the measured density (root mean square) in 45 oxide glasses and dense films.", "g_per_cm3": 4.61}, "thermal_conductivity": {"method": "Calculated by the harmonic theory of Allen and Feldman, in r²SCAN+rVV10 without spin, by our plane-wave PAW DFT code. That relaxed the cell's atoms again at its volume, to 0.003 eV/Å, and found its force constants by perturbation theory, at 500 eV and Γ. They were interpolated to 4×4×4 wavevectors, with the long-ranged forces of the Born charges. A mode's diffusivity sums its couplings to the others by the heat flux, and we gave that sum's delta function a Gaussian's standard deviation of 1.6 meV, which is four spacings of the lower half of the modes. The modes have Bose–Einstein statistics, and the structure is frozen at every temperature. Anharmonicity, the long free paths of sound waves, any electrons' heat and a film's interfaces are left out.", "known_error": "It usually reads low, and it failed its check on films. For about 55 bulk oxide glasses at room temperature, it gave a median 0.8 of the measured value, and 0.65 to 1.1 for eight in ten. About a quarter of those were measured as diffusivities, which we multiplied by our own heat capacities. For 19 oxide and nitride films the median was 0.8 too, but that range was 0.5 to 1.6, and it predicted the changes between one laboratory's films no better than assuming none. In–Zn and In–Ga–Zn oxides read 0.45 to 0.75, and no oxide of Hf or Zr could be checked. Other temperatures are nearly unchecked, and the cold values can be much lower still, as Si₃N₄'s was at 100 K.", "cautions": ["Some of these results are doubtful; see the notes after them."], "at_300_k_w_per_m_k": 0.998, "along_x_y_and_z_at_300_k_w_per_m_k": [0.97, 1.03, 0.997], "by_temperature_w_per_m_k": {"100 K": 0.371, "150 K": 0.591, "200 K": 0.766, "250 K": 0.898, "300 K": 0.998, "400 K": 1.13, "500 K": 1.2, "600 K": 1.25}, "notes_on_the_results": {"cautions": ["In this cell, the Bragg reflections are near or over our limit for a glass, so there may be some crystalline order."]}}, "dielectric_response": {"method": "Perturbation theory in r²SCAN+rVV10 by our DFT code, on a shifted 2×2×2 mesh, with the ions' part from the harmonic modes at Γ. One soft mode can dominate that part in a cell.", "known_error": "These weren't themselves checked against measurements. In 356 oxide cells both constants were a median 2% above those of a method in VASP, whose static constant erred by about 25% against measured oxides. That one was 1.6 to 1.8 times too high for five of nine films with much La or Zr, and only 0.4 to 0.6 of the four highest measured constants, those of Nb₂O₅, SrTa₂O₆, LaLuO₃ and a bismuth borate.", "electronic_dielectric_constant": 3.78, "static_dielectric_constant": 10.1, "mean_born_charges_e": {"Al": 2.67, "Hf": 4.29, "N": -2.46, "O": -2.13}}, "run_times": ["r²SCAN+rVV10 relaxation, perturbation theory with a field and Allen–Feldman sums in our DFT code (97 atoms): 387 s on 16 vCPUs (AMD EPYC)."]}